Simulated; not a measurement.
{"property": "capture of carriers at a defect's level", "host": "α-Al₂O₃", "formula": "Al2O3", "space_group": "R-3c", "defect": "Zn on a site of Al next to Zn on a site of Al", "symbol": "Zn_Al–Zn_Al", "level": "(0/-1)", "series": ["Capture at the levels of Zn_Al–Zn_Al in α-Al₂O₃", "Capture at the (0/-1) level of Zn_Al in α-Al₂O₃, alone and with a neighbouring defect"], "method": "Every value is calculated by DFT, and not measured, in our plane-wave PAW DFT code. Each is under its method's name: the screened hybrid HSE06; DD-r²SCAN, which is r²SCAN with a share of 1/ε∞ = 0.322 of unscreened exact exchange; the middle-range hybrid HISS; or plain r²SCAN, whose gap is too narrow. The cell has 190 sites, on r²SCAN's lattice, with one mean-value k-point and smooth cutoffs centred on 510 eV (HSE06 and HISS) and 540 eV (DD-r²SCAN and r²SCAN). Each charge's start came from a search of many sites, shapes and spins in r²SCAN and HSE06, on an earlier build. HSE06 relaxed those starts. To find two states that a downhill path joins, one charge's structure is then given the other charge and relaxed. Each method relaxed both states at those spins, and followed each along the line through the minima, with closed shells kept unpolarised. Lower electronic states were searched for at both minima's structures, and not at the other points. The points take a looser SCF tolerance than the default, which moved a test's energy by under 0.2 meV. Where the carrier leaves its orbital on the defect, the difference of the two curves is extended as a straight line. Levels have Kumagai and Oba's correction (Phys. Rev. B 89, 195205), and count from that method's own band edges. The ions beyond the cell are added, as a second vibration that a point charge displaces, to the relaxation energies, Huang–Rhys factors, light, barriers and cross-sections. Cross-sections follow Alkauskas, Yan and Van de Walle (Phys. Rev. B 90, 075202), on each method's anharmonic curves. All take HSE06's electron–phonon coupling with the bands within 26 meV of the edge, uncorrected for the cell's charge, and a point charge's Sommerfeld factor at HSE06's harmonic mean mass. That analysis is by our own code. There is no spin–orbit coupling, dispersion term, vibrational entropy or narrowing of the gap by vibrations.", "lab_check": {"result": "This kind missed most of the marks that were set before it was compared with measurements. Only its levels passed. The figures are HSE06's, mostly for Si, Ge and GaN, and no gate oxide or silicon nitride was checked.", "levels": "Passed in HSE06 and DD-r²SCAN, and missed in the other two. 55 of 57 were found, and missed by 0.13 eV on average (10% of the gap), and by up to 0.67. DD-r²SCAN's missed by 0.13, HISS's by 0.18 and r²SCAN's by 0.28. Differences within a host missed by 0.14 eV, which is 90% of their mean size, though those over 0.2 eV had the right sign in 93% of pairs. The only three in oxides (Ga₂O₃ and ZnO) were all about 0.4 eV too shallow (34 to 71% of their depth). HSE06's gaps of GaN and AlN are 8% too narrow, and the other hybrids' 5 to 16% too wide. Oxides' gaps may be further off.", "relaxation_energies": "Missed. 20 were too large by 0.17 eV on average (53% of the measured mean), as an offset and not a factor, and the other hybrids' were larger still. In GaN about 0.07 eV of that comes from how the measured ones are defined. Changes within a host were good to 28%, and those over 0.1 eV had the right sign in 96% of pairs. Ten phonon energies were 37% too low, largely as they leave out the ions beyond the cell.", "light": "Missed. All 16 energies were too low, by 0.45 eV on average (17%; DD-r²SCAN's missed by 12% and HISS's by 11%) and by up to 1.3 in ZnO, though changes over 0.2 eV within a host all had the right sign. Ten widths in GaN were within 11% on average, but their order was unreliable.", "cross_sections": "Missed badly. 30 of 44 got a value. The 16 that release under three times their relaxation energy were off by a median factor of 10, and by up to 10⁵. The other 14 were off by a median factor of about 6,000, and by up to 10¹⁰ or more, nearly all too low, as were all 7 at attractive centres.", "barriers": "Missed. The cross-sections' own had a value for only 11, which missed by 0.02 eV on average, or as much as their size. Of the 16 classical barriers on the curves, 8 were under 0.1 eV, and the rest were 0.12 to 2.3 eV. So a high barrier or a small cross-section here doesn't show that the real capture is slow."}, "known_error": "A random sample, of 69 levels of 25 defects, was repeated in HSE06 in a cell about twice as large, at one k-point. In gaps over 2 eV the levels moved by 0.3% of the gap on average, the relaxation energies by 1.5% of their mean and the barriers by 5% of theirs. In narrower gaps those were 1.3%, 7% and 27%, the last mostly in a few cases. Cross-sections typically moved under twofold, but at worst by over 10⁵ (in Ge). By the later, fuller set of those repeats, about one in nine distances between the minima, and one in seven Huang–Rhys factors, moved by 10% or more. Searching 26 crossings in all coordinates changed their barriers by about 20% of their mean, and lowered 5 by over 0.1 eV. In a small cell, VASP's HSE06 repeated 172 sums of the two relaxation energies to 0.3% of their mean in the wider gaps, and to 0.5% in the narrower. In one more it ended in another electronic state, and was 55% higher. A barrier that rests on an extended curve is rough. Searching 61 defects again, with three times the random moves, found a lower state at 7 of their 183 stable charges (4%).", "definitions": "Q is the mass-weighted distance along the straight line from the higher charge's minimum (x = 0) to the lower's (x = 1). A charge's relaxation energy is its energy at the other's structure above its own minimum. Its phonon energy is from the cell's curvature along Q about that minimum, and its Huang–Rhys factor counts the phonons in its relaxation. A barrier on the curves is the least classical energy at which the two states meet, with the carrier at its band's edge. Tunnelling or a crossing off the line can make a real activation energy far lower, and a repulsive centre's field adds to it. Marcus's is (released − λ)²/4λ, for the mean relaxation energy λ, where the two are within twofold. A capture is inverted if it releases more than the final charge's relaxation energy. Light's energies are vertical ones, between the level and that band's edge. They're given where they lie in the gap and both charges keep the carrier on the defect, and don't show that it glows. A width is at half height, for a Gaussian. It takes one vibration along the line for all those in the cell, and so is narrower than they would give wherever soft and stiff ones both take part. A cross-section is for direct capture by many phonons alone, into one final structure, and is the coefficient over √(3kT/m), with the density-of-states mass. It leaves out capture through excited or hydrogen-like states, other vibrations, Auger capture and light, so a real one can be far larger. The carrier is taken to be in its band, though many oxides trap holes by themselves. A host's atom between the sites, with an empty site beside it, has sometimes just swung aside by about 1 Å, with its bonds whole. A small v is a vacancy.", "notes_with_values_in_HSE06_unless_they_name_another_method": ["Some of these results are doubtful; see the notes after them."], "band_gap_eV": {"HSE06": 8.11, "DD-r²SCAN": 10.15, "HISS": 9.45, "r²SCAN": 7.15}, "level_above_valence_band_eV": {"HSE06": 0.98, "DD-r²SCAN": 2.0, "HISS": 1.47, "r²SCAN": 0.7}, "distance_between_the_minima_u½Å": {"HSE06": 1.02, "DD-r²SCAN": 1.87, "HISS": 1.85, "r²SCAN": 0.67}, "longest_move_of_an_atom_Å": {"HSE06": 0.08, "DD-r²SCAN": 0.16, "HISS": 0.16, "r²SCAN": 0.04}, "part_of_each_relaxation_energy_from_ions_beyond_the_cell_eV": 0.39, "states": [{"charge": 0, "net_spin_μB": 2, "structure_in_HSE06": "One Zn lies on a 6-fold site of Al, with 6 O at 1.92 to 2.08 Å. One Zn lies on a 6-fold site of Al, with 6 O at 1.91 to 2.16 Å. Those two atoms are 3.59 Å apart.", "relaxation_energy_eV": {"HSE06": 0.7, "DD-r²SCAN": 1.21, "HISS": 1.15, "r²SCAN": 0.55}, "phonon_energy_meV": {"HSE06": 51, "DD-r²SCAN": 50, "HISS": 50, "r²SCAN": 54}, "Huang_Rhys_factor": {"HSE06": 9.6, "DD-r²SCAN": 20.0, "HISS": 19.0, "r²SCAN": 6.5}}, {"charge": -1, "net_spin_μB": 1, "structure_in_HSE06": "One Zn lies on a 6-fold site of Al, with 6 O at 1.93 to 2.16 Å. One Zn lies on a 6-fold site of Al, with 6 O at 1.92 to 2.16 Å. Those two atoms are 3.55 Å apart.", "relaxation_energy_eV": {"HSE06": 0.76, "DD-r²SCAN": 1.62, "HISS": 1.61, "r²SCAN": 0.58}, "phonon_energy_meV": {"HSE06": 55, "DD-r²SCAN": 56, "HISS": 56, "r²SCAN": 59}, "Huang_Rhys_factor": {"HSE06": 10.0, "DD-r²SCAN": 26.0, "HISS": 25.0, "r²SCAN": 6.8}}], "electron_capture": {"reaction": "Zn_Al–Zn_Al(0) + e⁻ → Zn_Al–Zn_Al(-1)", "centre": "neutral", "energy_released_eV": {"HSE06": 7.14, "DD-r²SCAN": 8.15, "HISS": 7.98, "r²SCAN": 6.45}, "barrier_rests_on_an_extended_curve_in": "HSE06, DD-r²SCAN, HISS and r²SCAN", "barrier_on_the_curves_eV": {"HSE06": "over 2.5", "DD-r²SCAN": "over 2.5", "HISS": "over 2.5", "r²SCAN": "over 2.5"}, "Marcus's_barrier_eV": {"HSE06": "over 2.5", "DD-r²SCAN": "over 2.5", "HISS": "over 2.5", "r²SCAN": "over 2.5"}, "emitted_light_eV": {"HSE06": 6.37, "DD-r²SCAN": 6.53, "HISS": 6.37, "r²SCAN": 5.87}, "its_width_at_0_K_eV": {"HSE06": 0.59, "DD-r²SCAN": 0.78, "HISS": 0.78, "r²SCAN": 0.55}, "absorbed_light_that_frees_the_carrier_eV": {"HSE06": 7.83, "DD-r²SCAN": 9.36, "HISS": 9.12, "r²SCAN": 7.0}, "doubts_on_the_cross_section": "In HSE06 the capture releases over three times its relaxation energy, where one vibration gives far too little, and other routes usually take over.", "direct_multiphonon_cross_section_at_300_K_cm²": {"HSE06": "under 1e-24", "DD-r²SCAN": "under 1e-24", "HISS": "under 1e-24", "r²SCAN": "under 1e-24"}, "in_HSE06": {"coupling_eV_per_u½Å": 0.0098, "coupling_taken_at": "Zn_Al–Zn_Al(-1)", "Sommerfeld_factor_at_300_K": 1.0}}, "hole_capture": {"reaction": "Zn_Al–Zn_Al(-1) + h⁺ → Zn_Al–Zn_Al(0)", "centre": "attractive", "energy_released_eV": {"HSE06": 0.98, "DD-r²SCAN": 2.0, "HISS": 1.47, "r²SCAN": 0.7}, "barrier_rests_on_an_extended_curve_in": "HSE06, DD-r²SCAN, HISS and r²SCAN", "barrier_on_the_curves_eV": {"HSE06": 0.04, "HISS": 0.01, "r²SCAN": 0.01}, "Marcus's_barrier_eV": {"HSE06": 0.02, "DD-r²SCAN": 0.06, "HISS": 0.0, "r²SCAN": 0.01}, "emitted_light_eV": {"HSE06": 0.28, "DD-r²SCAN": 0.79, "HISS": 0.32, "r²SCAN": 0.15}, "absorbed_light_that_frees_the_carrier_eV": {"HSE06": 1.74, "DD-r²SCAN": 3.62, "HISS": 3.07, "r²SCAN": 1.28}, "doubts_on_the_cross_section": "An attractive centre often captures much faster through its hydrogen-like states.", "direct_multiphonon_cross_section_at_300_K_cm²": {"HSE06": 2e-15, "DD-r²SCAN": 1.3e-15, "HISS": 7.8e-15, "r²SCAN": 1.5e-15}, "its_range_among_the_hybrids_in_decades": 0.8, "in_HSE06": {"coupling_eV_per_u½Å": 0.0083, "coupling_taken_at": "Zn_Al–Zn_Al(0)", "Sommerfeld_factor_at_300_K": 15.0, "coefficient_at_300_K_cm³_per_s": 1.6e-08, "cross_section_cm²": {"150 K": 3.8e-15, "450 K": 1.4e-15}, "its_activation_energy_near_300_K_eV": -0.02}}, "agreement_between_methods": {"the_level_lies": {"in the gap's lower half": "HSE06, DD-r²SCAN, HISS and r²SCAN"}, "the_lower_barrier_on_the_curves_is": {"the hole's": "HSE06, DD-r²SCAN, HISS and r²SCAN"}, "the_electron's_capture_is": {"inverted": "HSE06, DD-r²SCAN, HISS and r²SCAN"}, "the_hole's_capture_is": {"inverted": "HSE06, DD-r²SCAN, HISS and r²SCAN"}, "range_of_λ_among_the_hybrids_as_percent_of_its_mean": 58}, "atoms_in_HSE06": {"orbital_that_takes_the_carrier": "By Löwdin's projections at x = 0.5 and one k-point, which can make like atoms differ, it has 22% on O9 (mostly p), 19% on O7 (mostly p), 13% on O3 (mostly p), 13% on O2 (mostly p) and 10% on Zn1 (mostly d), and 3% on the half of the atoms that is furthest from the defect.", "bonds_and_near_distances_that_change_most_Å_from_0_to_-1": ["O9–Zn1 2.082 → 2.156", "O7–Zn1 2.072 → 2.143", "Al4–O9 1.887 → 1.821", "Al2–O9 1.902 → 1.842", "Al1–O9 1.968 → 1.915", "Al3–O12 1.948 → 2.000"], "columns": "atom | place at x = 0, in Å from the defect's middle | move to x = 1, in Å | moments at x = 0 and 1, in μB | Bader charges likewise", "nearest_atoms": ["Zn1 | 0.02 -1.40 -1.13 | 0.01 -0.01 0.06 | 0.16 0.05 | 1.47 1.41", "Zn2 | -0.02 1.40 1.13 | 0.01 0.00 -0.01 | 0.10 0.09 | 1.44 1.43", "O1 | 0.77 2.97 1.87 | 0.00 0.00 0.00 | 0.05 0.04 | -1.59 -1.61", "O2 | 1.76 -1.50 -0.33 | 0.04 -0.01 0.03 | 0.12 0.00 | -1.53 -1.64", "O3 | -0.98 -2.82 -0.31 | -0.03 -0.03 0.02 | 0.13 0.01 | -1.53 -1.63", "O4 | -1.80 1.25 1.87 | 0.00 0.00 0.00 | 0.03 0.03 | -1.61 -1.62", "O5 | 0.99 -0.11 1.84 | 0.00 0.00 0.01 | 0.03 0.02 | -1.61 -1.62", "O6 | -0.85 0.20 -0.37 | -0.01 0.01 0.00 | 0.43 0.44 | -1.22 -1.21", "O7 | -1.50 -1.38 -2.54 | -0.02 0.01 -0.01 | 0.27 0.07 | -1.45 -1.62", "O8 | 0.78 -2.66 -2.59 | 0.00 -0.01 0.02 | 0.01 0.01 | -1.65 -1.66", "O9 | 0.71 -0.06 -2.56 | 0.02 0.01 -0.02 | 0.27 0.02 | -1.44 -1.66", "O10 | -0.75 2.71 -0.40 | 0.01 -0.01 -0.01 | 0.10 0.12 | -1.59 -1.58", "O11 | 1.49 1.34 -0.42 | 0.01 0.00 0.00 | 0.02 0.01 | -1.66 -1.66", "Al1 | 0.01 -1.39 -3.84 | -0.01 0.03 0.07 | 0.00 0.00 | 2.59 2.59", "Al2 | 0.00 1.44 -1.62 | 0.02 -0.05 -0.04 | 0.01 0.00 | 2.59 2.59", "Al3 | -2.40 -2.77 -1.63 | 0.03 0.03 -0.02 | 0.00 0.00 | 2.59 2.59", "Al4 | 2.42 0.00 -3.36 | -0.04 0.01 0.01 | 0.01 0.00 | 2.59 2.58", "O12 | -3.13 -4.02 -0.33 | -0.03 -0.01 0.00 | 0.02 0.00 | -1.71 -1.72"]}, "curves_in_HSE06": {"columns": "x | Q in u½Å | the cell's energy in eV above its own minimum, of Zn_Al–Zn_Al(0) | of Zn_Al–Zn_Al(-1). Brackets mark a point that the curve leaves out, as one charge's electrons are changing their state there or before it, and a dash one that wasn't obtained.", "points": ["-2.75 | -2.82 | 2.608 | –", "-2.04 | -2.09 | 1.406 | –", "-1.34 | -1.38 | 0.604 | (1.906)", "-0.66 | -0.67 | 0.143 | 1.010", "0.00 | 0.00 | 0.000 | 0.369", "0.25 | 0.26 | 0.020 | 0.208", "0.50 | 0.51 | 0.081 | 0.093", "0.75 | 0.77 | 0.178 | 0.023", "1.00 | 1.02 | 0.301 | 0.000", "1.61 | 1.65 | (0.590) | 0.144", "2.25 | 2.30 | – | 0.608", "2.88 | 2.95 | – | 1.409", "3.52 | 3.61 | – | 2.611"]}, "host_crystal": {"primitive_cell_Å": ["-4.7596 0.0000 0.0000", "2.3798 -4.1219 0.0000", "-2.3798 1.3740 4.3321"], "supercell_matrix": [[-2, -3, -1], [0, 2, -1], [3, 0, -1]], "nearest_image_Å": 12.7, "means_over_directions_in_r²SCAN": {"optical_permittivity": 3.1, "static_permittivity": 10.1, "mean_longitudinal_optical_phonon_meV": 108}, "masses_of_one_band_and_valley_in_HSE06": {"electron": {"density_of_states": 0.38, "harmonic_mean": 0.38}, "hole": {"density_of_states": 2.1, "harmonic_mean": 0.9}}}, "notes_on_the_results": {"notes_with_values_in_HSE06_unless_they_name_another_method": ["This Zn_Al–Zn_Al(0) lies 0.04 eV above the lowest that was found at that charge. The level between the two charges' lowest states is at 1.01 eV from the valence band's edge.", "When the lowest Zn_Al–Zn_Al(0) was given an electron, it relaxed to a state 0.14 eV above the lowest Zn_Al–Zn_Al(-1).", "In DD-r²SCAN and HISS the carrier changes its orbital on the defect between the minima. The curves keep to one orbital, so barriers beyond that change are less sure."]}, "run_times": ["HSE06 relaxation and search for lower electronic states in our DFT code, 4 runs (190 atoms): 26 to 54 s each on one H100.", "HSE06 in our DFT code: both charges' relaxations, the points of both curves, and the searches for lower electronic states (190 atoms): 209 s on one H100.", "HSE06 relaxation of the perfect supercell, and band edges in the primitive cell, in our DFT code (190 atoms): 22 s on one H200.", "HSE06 electron–phonon couplings with the band edges in our DFT code (190 atoms): 145 s on one H100.", "DD-r²SCAN in our DFT code: both charges' relaxations, the points of both curves, and the searches for lower electronic states (190 atoms): 322 s on one H100.", "DD-r²SCAN relaxation of the perfect supercell, and band edges in the primitive cell, in our DFT code (190 atoms): 14 s on one H200.", "HISS in our DFT code: both charges' relaxations, the points of both curves, and the searches for lower electronic states (190 atoms): 280 s on one H100.", "HISS relaxation of the perfect supercell, and band edges in the primitive cell, in our DFT code (190 atoms): 28 s on one H200.", "r²SCAN in our DFT code: both charges' relaxations, the points of both curves, and the searches for lower electronic states (190 atoms): 1,120 s on 32 vCPUs (Intel Xeon Platinum 8375C).", "r²SCAN relaxation of the perfect supercell, and band edges in the primitive cell, in our DFT code (190 atoms): 12 s on 32 vCPUs (AMD EPYC)."]}